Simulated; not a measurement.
{"formula": "Ca2Ge", "space_group": "Pnma", "property": "surface energy and band edges", "of": {"face": "(1 0 1)", "termination": "CaGe, with Ca at 0.24 Å beneath it as cut"}, "method": {"name": "r²SCAN on a slab, with HSE06 for the band edges that are marked so", "program": "dft", "known_error": "In our tests on ten faces, ionisation energies were on average 0.4 eV off in HSE06 and 0.8 in r²SCAN, and up to 1.1 and 1.7 too low (MgO), and seven faces' affinities 0.3 and 0.4 eV off on average, and up to 0.9 and 1.2; the surface energy is untested."}, "notes": ["The band edges are the crystal's own, and leave out the face's states in the gap.", "The cut breaks 14.0 Ca–Ge (2.99 to 3.26 Å) bonds per nm², besides 10.5 Ca–Ca (3.60 to 3.61 Å) contacts, for the two new faces together.", "The slab is bare and stoichiometric. A learned potential (PET-OMat) chose its cut and starting positions, from which r²SCAN relaxed it, with its middle held. A reconstruction may have been missed."], "structure": {"cell": {"a": 7.654, "b": 4.832, "c": 9.015}, "sites": [["Ca", "4c", 0.0188, 0.25, 0.1768], ["Ca", "4c", 0.1531, 0.25, 0.5757], ["Ge", "4c", 0.2536, 0.25, 0.8966]], "relaxed_in": "r²SCAN", "starting_structure": "a calculated one from the Materials Project", "slab": {"atoms": 36, "thickness_A": 17.5, "surface_cell": {"a": 4.83, "b": 11.83, "gamma": 90.0}}}, "values": {"surface_energy_J_per_m2": 0.88, "ionisation_energy_eV": 3.15, "electron_affinity_eV": 2.54, "ionisation_energy_hse06_eV": 3.2, "electron_affinity_hse06_eV": 2.46, "gap_at_face_eV": 0.42, "empty_surface_states_below_conduction_bottom_eV": 0.18, "tensile_surface_stress_averaged_over_directions_N_per_m": 0.0, "outer_atoms_move_out_from_slab_middle_A": {"Ca": 0.14, "Ge": -0.25}}, "ground_state": {"method": "r²SCAN", "program": "dft", "energy_above_hull_meV_per_atom": 0, "magnetic_order": "none"}, "notes_on_the_results": {"notes": ["The remaining notes are on the crystal's structure and ground state.", "At its size, the gap in r²SCAN is typically 20 to 40% too narrow, by our tests, and can be under half the real one."]}, "run_times": {"this_property": ["The learned potential PET-OMat, first guess at the structure, which DFT may not use (12 atoms): 11 s on 4 vCPUs (Intel Xeon).", "The learned potential PET-OMat, screening and relaxations of candidate slabs, 3 runs (at most 128 atoms): from 44 s (1 face) to 4.7 min (13 faces) on 16 vCPUs, summing to 6.6 min.", "r²SCAN relaxation in a fixed cell, 8 runs (cell with vacuum): from 19 s (24 atoms, 15 k-points, 4 steps) to 37 s (36 atoms, 15 k-points, 5 steps) on 16 vCPUs (AMD EPYC), summing to 3.5 min.", "r²SCAN single point, 8 runs: from 18 s (12 atoms, 108 k-points) to 57 s (24 atoms, 24 k-points, cell with vacuum) on 4 vCPUs (AMD EPYC), summing to 3.8 min.", "r²SCAN single point, 7 runs (cell with vacuum): from 13 s (24 atoms, 18 k-points) to 30 s (36 atoms, 24 k-points) on 16 vCPUs (AMD EPYC), summing to 2.4 min.", "r²SCAN single point with band energies, 4 runs (36 atoms, cell with vacuum): from 42 s (24 k-points, bands at 18 k-points) to 57 s (24 k-points, bands at 22 k-points) on 16 vCPUs (AMD EPYC), summing to 3.3 min.", "r²SCAN single point with band energies, 2 runs (12 atoms, bands at 1 k-point): 10 s (54 k-points) and 14 s (72 k-points) on 4 vCPUs (AMD EPYC).", "HSE06 single point with band energies (12 atoms, 54 k-points, bands at 3 k-points): 25 s on 16 vCPUs (AMD EPYC).", "HSE06 single point, 4 runs (24 atoms, cell with vacuum): from 40 s to 73 s (both of those: 8 k-points) on 16 vCPUs (AMD EPYC), summing to 4.0 min.", "Together these used 5.7 vCPU-hours.", "These runs were for 4 cuts of its faces together."]}}